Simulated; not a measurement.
{"formula": "C7H11LaN10O6", "space_group": "I2_12_12_1", "property": "relaxed structure and formation energy", "method": {"name": "r²SCAN+rVV10", "program": "dft", "known_error": "On molecular and organic crystals with hydrogen in our tests, none with a Hubbard U, it put 14 formation energies 0.1 eV per atom below their measured enthalpies, and made volumes 5% too small, on average. Its competing phases and elements may have used any of our builds. Put on one zero, their energies agreed within 0.13 meV per atom in nine of ten, but about one magnetic run in fifty ended in another state."}, "notes": ["The hull is built from a list of measured and predicted phases of these elements, in the same method. Most of those were relaxed by a learned potential and then loosely by DFT, which in a few left the potential's cell as it was.", "The formation energy leaves out zero-point energy, which matters with so much hydrogen.", "An organic compound can lie far above the hull and still keep, since its bonds change only over high barriers.", "The groups are judged by their atoms' distances, and leave out bonds to metals.", "A label such as C1 counts that element's sites, in the structure's order.", "Our list of phases has no other structure of this formula, so none was compared.", "The gap in r²SCAN+rVV10 is typically 20 to 30% too narrow, by our tests."], "values": {"formation_energy_eV_per_atom": -0.571, "energy_above_hull_meV_per_atom": 209, "cohesive_energy_eV_per_atom": 4.83, "band_gap_eV": 3.86, "gap_is_direct": false, "least_direct_gap_eV": 3.87, "density_g_per_cm3": 2.15, "volume_Å3_per_atom": 10.39, "magnetic_order": "none", "covalent_groups_of_non_metals_per_formula_unit": {"C2N4O2": 1, "C5H3N6": 1, "H2O": 4}, "dimensions_of_bonding": 3, "is_polar": false, "nearest_neighbours_Å": {"O–H": 0.97, "C–H": 1.08, "C–O": 1.26, "N–N": 1.31, "C–N": 1.33, "La–O": 2.41}, "neighbours": {"La": "5 O (2 at 2.41, 2 at 2.53 and 1 at 2.54 Å) and 4 N (2 at 2.63 and 2 at 2.90 Å) [2 more N at 3.67 Å]", "C1": "2 O at 1.26 Å (124° apart) and 1 C at 1.48 Å", "C2, C3 and C4": "2 N at 1.33 to 1.34 Å and 1 C at 1.45 to 1.48 Å", "C5": "1 H at 1.08 Å and 2 C at 1.39 Å (C–C–C 117°)", "C6": "1 H at 1.08 Å, 1 N at 1.34 Å and 1 C at 1.39 Å (N–C–C 122°)", "O1": "2 H at 0.97 Å (103° apart)", "O2 and O4": "2 H at 0.98 to 0.99 Å (109 to 111° apart) and 1 La at 2.53 to 2.54 Å", "O3": "1 C at 1.26 Å and 1 La at 2.41 Å", "N1 and N5": "2 N at 1.31 to 1.33 Å (109° apart)", "N2": "1 N at 1.33 Å and 1 C at 1.34 Å (N–N–C 105°)", "N3": "1 C at 1.33 Å, 1 N at 1.33 Å (C–N–N 105°) and 1 La at 2.63 Å", "N4": "2 C at 1.34 Å (116° apart) and 1 La at 2.90 Å", "H1 and H3": "1 C at 1.08 Å", "H2": "1 O at 0.98 Å, facing 1 O at 1.80 Å (O–H···O 161°)", "H4": "1 O at 0.97 Å, facing 1 N at 2.44 Å (O–H···N 119°)", "H5 and H6": "1 O at 0.98 to 0.99 Å, facing 1 N at 1.80 to 1.87 Å (O–H···N 166 to 176°)"}, "lowest_mixture_of_other_formulas": [{"formula": "NH4CH2O2N", "space_group": "Ibam", "share_of_atoms": 0.314, "formation_energy_eV_per_atom": -0.731, "structure_is_from": "the Materials Project"}, {"formula": "C3H6N6", "space_group": "P2_1/c", "share_of_atoms": 0.286, "formation_energy_eV_per_atom": -0.23}, {"formula": "La(CO3)(OH)", "space_group": "P2_12_12_1", "share_of_atoms": 0.2, "formation_energy_eV_per_atom": -2.398, "structure_is_by_analogy": true}, {"formula": "N2", "space_group": "P4_2/mnm", "share_of_atoms": 0.114, "formation_energy_eV_per_atom": -0.047, "structure_is_from": "the Materials Project"}, {"formula": "C", "share_of_atoms": 0.086}], "energy_above_that_mixture_meV_per_atom": 209}, "structure": {"cell": {"a": 8.958, "b": 12.958, "c": 12.53}, "sites": [["La", "4c", 0, 0.25, 0.2146], ["C", "4a", 0.1553, 0, 0.25], ["C", "4a", 0.3205, 0, 0.25], ["C", "4b", 0.25, 0.2274, 0], ["C", "4b", 0.25, 0.3393, 0], ["C", "4b", 0.25, 0.5444, 0], ["C", "8d", 0.1632, 0.4889, 0.0713], ["O", "4b", 0.25, 0.843, 0], ["O", "4c", 0, 0.25, 0.4173], ["O", "8d", 0.0899, 0.0832, 0.2715], ["O", "8d", 0.2339, 0.2798, 0.7238], ["N", "8d", 0.0447, 0.45, 0.7406], ["N", "8d", 0.0952, 0.0837, 0.7341], ["N", "8d", 0.1628, 0.1691, 0.0613], ["N", "8d", 0.1633, 0.3856, 0.0725], ["N", "8d", 0.1977, 0.0719, 0.0365], ["H", "4b", 0.25, 0.6279, 0], ["H", "8d", 0.0797, 0.2212, 0.4614], ["H", "8d", 0.0914, 0.473, 0.3712], ["H", "8d", 0.2427, 0.1107, 0.5605], ["H", "8d", 0.1702, 0.2179, 0.7258], ["H", "8d", 0.171, 0.3418, 0.7313]], "relaxed_in": "r²SCAN+rVV10", "before_relaxation": {"source": "a measured one from the Crystallography Open Database", "space_group": "I2_12_12_1", "cell": {"a": 8.884, "b": 13.093, "c": 13.135}, "sites": [["La", "4c", 0, 0.25, 0.206], ["C", "4a", 0.1449, 0, 0.25], ["C", "4a", 0.313, 0, 0.25], ["C", "4b", 0.25, 0.2264, 0], ["C", "4b", 0.25, 0.3387, 0], ["C", "4b", 0.25, 0.5405, 0], ["C", "8d", 0.1663, 0.4864, 0.0696], ["O", "4b", 0.25, 0.842, 0], ["O", "4c", 0, 0.25, 0.4017], ["O", "8d", 0.0793, 0.0833, 0.2621], ["O", "8d", 0.2332, 0.2797, 0.7334], ["N", "8d", 0.0389, 0.4507, 0.7409], ["N", "8d", 0.1031, 0.0828, 0.735], ["N", "8d", 0.1642, 0.1706, 0.0602], ["N", "8d", 0.1658, 0.3836, 0.0707], ["N", "8d", 0.1985, 0.0732, 0.0357], ["H", "4b", 0.25, 0.6115, 0], ["H", "8d", 0.072, 0.222, 0.4408], ["H", "8d", 0.1086, 0.4783, 0.3829], ["H", "8d", 0.173, 0.117, 0.518], ["H", "8d", 0.174, 0.2244, 0.73], ["H", "8d", 0.181, 0.3377, 0.736]]}}, "measured": ["Measured at an unlisted temperature: a = 8.884 Å, b = 13.093 Å and c = 13.135 Å (CrystEngComm, 2010; COD 7212070). The relaxed volume is 4.8% smaller. In the measured cell, the relaxed fractional coordinates put every atom but H within 0.21 Å of its measured place, and every H within 0.84 Å. A measured place of H is often rough, above all where it was found with X-rays, which hardly see H and put it too near the atom that it is bonded to."], "notes_on_the_results": {"notes": ["DFT reaches this structure both by itself and after a learned potential has taken the relaxation's first steps. No distortion of lower symmetry was looked for, except any that an order of spins or orbitals brings, so the crystal may be unstable against one.", "The formation energy is relative to double hcp La, graphite, O₂ molecules, N₂ molecules and H₂ molecules.", "No moments survive from a start with parallel spins.", "The band gap is indirect, from Γ to a point near k = (0, 0, 0.47). At their nearest, the two edges' k-points lie 0.24 Å⁻¹ apart. The least direct gap lies at Γ. Here k is in the reciprocal axes of the conventional cell."]}, "run_times": {"relaxation_and_ground_state": ["The learned potential PET-MAD, first guess at the structure, which DFT may not use (70 atoms): 96 s on 4 vCPUs (AMD EPYC).", "r²SCAN+rVV10 single point, 2 runs (70 atoms, 16 k-points, spin-polarised): 21 s each on 16 vCPUs (AMD EPYC).", "r²SCAN+rVV10 relaxation, 4 runs (70 atoms): from 15 s (16 k-points, 2 steps) to 44 s (16 k-points, 11 steps) on 16 vCPUs (AMD EPYC), summing to 1.9 min.", "r²SCAN+rVV10 single point with band energies, 2 runs (70 atoms, 16 k-points): 24 s (bands at 12 k-points) and 37 s (bands at 37 k-points) on 16 vCPUs (AMD EPYC).", "Together these used 64 vCPU-minutes."]}}